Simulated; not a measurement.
{"formula": "Hg3AsSe4Br", "space_group": "P6_3mc", "property": "infrared spectrum", "method": {"name": "r²SCAN+rVV10, from the harmonic vibrations at Γ and the Born charges, with the response to a field in r²SCAN", "program": "dft", "known_error": "In our tests of r²SCAN on 200 measured infrared and Raman lines of 41 crystals, half of the frequencies were within 1.6% and nine in ten within 7%, soft ones worst, but no intensity was compared with a measurement."}, "notes": ["By symmetry, the optical modes are 9E2, seen in Raman spectra alone; 6A1 + 8E1, seen in both Raman and infrared spectra; and 2A2 + 7B1 + 2B2, seen in neither.", "Only a few kinds of bond are examined in naming a mode's motion, so it may also stretch others.", "The lines are at their harmonic, transverse frequencies. Stability away from Γ wasn't calculated. Intensities are areas, averaged over directions and for a mole of the formula as it's written. A relative one has the largest as 100, and is null where symmetry forbids the line. Brackets give the direction of the field that is absorbed. Only the main shares of the kinetic energy are given.", "The values leave out spin–orbit coupling.", "The remaining notes are on the crystal's structure and ground state.", "The gap in r²SCAN+rVV10 is typically 20 to 30% too narrow, by our tests."], "caution": "Some of these results are doubtful; see the notes after them.", "values": {"infrared_active_lines": 14, "strongest_line_cm-1": 139, "its_intensity_km_per_mol": 379, "total_intensity_km_per_mol": 1136, "highest_polar_longitudinal_frequency_cm-1": 272, "lines": [{"frequency_cm-1": 20, "symmetry": "E2", "relative_intensity": null, "raman_active": true, "kinetic_energy": "Hg 94%"}, {"frequency_cm-1": 24, "symmetry": "E1 (⊥ c)", "relative_intensity": 5, "raman_active": true, "kinetic_energy": "Hg 95%"}, {"frequency_cm-1": 25, "symmetry": "B2", "relative_intensity": null, "raman_active": false, "kinetic_energy": "Hg 84%, Se 16%"}, {"frequency_cm-1": 27, "symmetry": "A2", "relative_intensity": null, "raman_active": false, "kinetic_energy": "Hg 84%, Se 16%"}, {"frequency_cm-1": 34, "symmetry": "E2", "relative_intensity": null, "raman_active": true, "kinetic_energy": "Hg 74%, Se 23%"}, {"frequency_cm-1": 46, "symmetry": "B1", "relative_intensity": null, "raman_active": false, "kinetic_energy": "Hg 63%, Se 24%"}, {"frequency_cm-1": 48, "symmetry": "E2", "relative_intensity": null, "raman_active": true, "kinetic_energy": "Hg 69%, Se 23%"}, {"frequency_cm-1": 49, "symmetry": "E1 (⊥ c)", "relative_intensity": 0, "raman_active": true, "kinetic_energy": "Hg 74%, Se 21%"}, {"frequency_cm-1": 57, "symmetry": "A1 (∥ c)", "relative_intensity": 10, "raman_active": true, "kinetic_energy": "Hg 65%, Se 20%"}, {"frequency_cm-1": 58, "symmetry": "E2", "relative_intensity": null, "raman_active": true, "kinetic_energy": "Br 61%, Se 22%"}, {"frequency_cm-1": 62, "symmetry": "E1 (⊥ c)", "relative_intensity": 20, "raman_active": true, "kinetic_energy": "Br 75%"}, {"frequency_cm-1": 68, "symmetry": "B1", "relative_intensity": null, "raman_active": false, "kinetic_energy": "Se 39%, Hg 29%, As 27%"}, {"frequency_cm-1": 78, "symmetry": "E1 (⊥ c)", "relative_intensity": 39, "raman_active": true, "kinetic_energy": "Se 38%, Hg 28%, As 23%"}, {"frequency_cm-1": 80, "symmetry": "E2", "relative_intensity": null, "raman_active": true, "kinetic_energy": "Br 36%, Se 33%, As 19%"}, {"frequency_cm-1": 83, "symmetry": "B1", "relative_intensity": null, "raman_active": false, "kinetic_energy": "Hg 65%, Se 21%"}, {"frequency_cm-1": 83, "symmetry": "A1 (∥ c)", "relative_intensity": 0, "raman_active": true, "kinetic_energy": "Hg 49%, Se 30%, As 22%"}, {"frequency_cm-1": 95, "symmetry": "A1 (∥ c)", "relative_intensity": 19, "raman_active": true, "kinetic_energy": "Br 87%"}, {"frequency_cm-1": 108, "symmetry": "B1", "relative_intensity": null, "raman_active": false, "kinetic_energy": "Br 82%"}, {"frequency_cm-1": 139, "symmetry": "E2", "relative_intensity": null, "raman_active": true, "kinetic_energy": "Se 79%, Hg 20%", "motion": "stretches Hg–Se"}, {"frequency_cm-1": 139, "symmetry": "E1 (⊥ c)", "relative_intensity": 100, "raman_active": true, "kinetic_energy": "Se 80%, Hg 17%", "motion": "stretches Hg–Se"}, {"frequency_cm-1": 147, "symmetry": "B2", "relative_intensity": null, "raman_active": false, "kinetic_energy": "Se 84%, Hg 16%", "motion": "stretches Hg–Se"}, {"frequency_cm-1": 148, "symmetry": "A2", "relative_intensity": null, "raman_active": false, "kinetic_energy": "Se 84%, Hg 16%", "motion": "stretches Hg–Se"}, {"frequency_cm-1": 163, "symmetry": "A1 (∥ c)", "relative_intensity": 0, "raman_active": true, "kinetic_energy": "Se 96%", "motion": "stretches Hg–Se"}, {"frequency_cm-1": 168, "symmetry": "B1", "relative_intensity": null, "raman_active": false, "kinetic_energy": "Se 93%", "motion": "stretches Hg–Se"}, {"frequency_cm-1": 170, "symmetry": "E1 (⊥ c)", "relative_intensity": 7, "raman_active": true, "kinetic_energy": "Se 97%", "motion": "stretches Hg–Se"}, {"frequency_cm-1": 172, "symmetry": "E2", "relative_intensity": null, "raman_active": true, "kinetic_energy": "Se 94%", "motion": "stretches Hg–Se"}, {"frequency_cm-1": 179, "symmetry": "E2", "relative_intensity": null, "raman_active": true, "kinetic_energy": "Se 78%, Hg 22%", "motion": "stretches Hg–Se"}, {"frequency_cm-1": 181, "symmetry": "E1 (⊥ c)", "relative_intensity": 35, "raman_active": true, "kinetic_energy": "Se 75%, Hg 24%", "motion": "stretches Hg–Se"}, {"frequency_cm-1": 191, "symmetry": "B1", "relative_intensity": null, "raman_active": false, "kinetic_energy": "Se 72%, Hg 27%", "motion": "stretches Hg–Se"}, {"frequency_cm-1": 195, "symmetry": "A1 (∥ c)", "relative_intensity": 8, "raman_active": true, "kinetic_energy": "Se 72%, Hg 23%", "motion": "stretches Hg–Se"}, {"frequency_cm-1": 235, "symmetry": "E2", "relative_intensity": null, "raman_active": true, "kinetic_energy": "As 56%, Se 44%", "motion": "stretches As–Se"}, {"frequency_cm-1": 236, "symmetry": "E1 (⊥ c)", "relative_intensity": 55, "raman_active": true, "kinetic_energy": "As 55%, Se 45%", "motion": "stretches As–Se"}, {"frequency_cm-1": 271, "symmetry": "A1 (∥ c)", "relative_intensity": 0, "raman_active": true, "kinetic_energy": "As 51%, Se 49%", "motion": "stretches As–Se"}, {"frequency_cm-1": 275, "symmetry": "B1", "relative_intensity": null, "raman_active": false, "kinetic_energy": "As 53%, Se 47%", "motion": "stretches As–Se"}]}, "structure": {"cell": {"a": 7.768, "c": 9.442}, "sites": [["Hg", "6c", 0.4971, 0.5029, 0], ["As", "2a", 0, 0, 0.02], ["Se", "2b", "1/3", "2/3", 0.1422], ["Se", "6c", 0.1496, 0.8504, 0.3779], ["Br", "2b", "1/3", "2/3", 0.7182]], "relaxed_in": "r²SCAN+rVV10", "starting_structure": "a measured one from the Crystallography Open Database"}, "ground_state": {"method": "r²SCAN+rVV10", "program": "dft", "energy_above_hull_meV_per_atom": 0, "magnetic_order": "none"}, "notes_on_the_results": {"notes": ["The Born charges, as means over directions and each element's atoms, are 2.55 for Hg, 1.50 for As, −1.78 for Se and −2.05 for Br. A line's dipole needn't follow from the mean Born charges, since their principal values run from 1.60 to 3.13 for Hg, from 0.31 to 2.10 for As and from −2.55 to −0.61 for Se.", "The lowest vibration at Γ, at 20 cm⁻¹, is too near zero to tell whether the crystal would distort."]}, "run_times": {"this_property": ["r²SCAN+rVV10 finite-difference Γ-point phonons with their ground state (18 atoms, 48 k-points): 3.0 min on 16 vCPUs (Intel Xeon).", "r²SCAN DFPT permittivity and Born charges with their ground state (18 atoms, 48 k-points, 100-point k-mesh for the density and further k-points of its own for the field's response): 75 s on 16 vCPUs (AMD EPYC).", "Together these used 68 vCPU-minutes."]}}